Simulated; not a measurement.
{"series": "on Si(111), with one H on each top Si atom: MCl₄ binds at Si–H and loses Cl as HCl", "what_changes": "the central atom M", "about": "These values are gathered from the members' own records, and the series may have further members that aren't given here. A pair of members is compared in the methods that have both. The methods disagree on it if two put it in opposite orders, each by more than any stated margin, and it's otherwise too close to tell if one is within that margin. Signs are counted likewise. A percentage is null where the mean size is within the margin. Agreement between methods doesn't show that they're right.", "quantities": [{"quantity": "the barrier from the lowest earlier minimum on the surface to the saddle, in eV", "methods_and_checks": ["Plane-wave PAW DFT on slabs in VASP 6.6.1, with no zero-point terms. A learned potential proposed the structures, r²SCAN+rVV10 converged them, and any other method is a single point on those. This sort of step hasn't been checked against measurements. Where 17 of our saddles' energies from the gas were set against experiments, mostly for small molecules on silicon and metals, r²SCAN+rVV10 was off by 0.38 eV on average (70% of their mean size), and too low in 16. On the same structures the error was 0.30 eV (55%) in rev-vdW-DF2, 0.28 eV (51%) in RPBE. These checks, and any counts of repeated searches, are from calculations in our DFT code, another code. On our DFT code's structures for 81 cases, VASP's barriers and energies differed from that code's by a mean 0.016 eV in r²SCAN+rVV10 (1.4% of their mean size), by 0.009 eV or less in HSE06-D3(BJ) and RPBE (under 1%), and by 0.031 eV in rev-vdW-DF2 (3%). In the 38 quickest of 64 cases that were repeated whole, r²SCAN+rVV10's values differed by a median 0.013 eV (1%). But three of those searches ended with another path or site, and had values up to fourfold, or 1.5 eV, apart. RPBE has no dispersion term, so can put a state that dispersion binds, as it does a large adsorbed molecule, far too high. The methods' agreement is therefore also counted without it. A value “on a cluster” is a hybrid's on the slab, corrected to the named method on a cluster that is cut from it, and so isn't independent of that hybrid's."], "members": [{"member": "Si", "r²SCAN+rVV10": 2.69, "CCSD(T) on a cluster": 2.96, "HSE06-D3(BJ)": 2.64, "rev-vdW-DF2": 2.43, "RPBE": 3.12, "ωB97M-V on a cluster": 2.95}, {"member": "Zr", "r²SCAN+rVV10": 1.98, "CCSD(T) on a cluster": 2.09, "HSE06-D3(BJ)": 1.9, "rev-vdW-DF2": 1.91, "RPBE": 2.22, "ωB97M-V on a cluster": 2.13}], "agreement": {"margin": 0.03, "all methods but CCSD(T) on a cluster and RPBE and ωB97M-V on a cluster": {"on_each_member's_sign": {"agree": 2, "disagree": 0}, "on_each_pair's_order": {"agree": 1, "disagree": 0}}, "all methods": {"on_each_member's_sign": {"agree": 2, "disagree": 0}, "on_each_pair's_order": {"agree": 1, "disagree": 0}}, "HSE06-D3(BJ) against r²SCAN+rVV10": {"on_each_member's_sign": {"agree": 2, "disagree": 0}, "on_each_pair's_order": {"agree": 1, "disagree": 0}, "mean_difference": -0.065, "mean_absolute_difference_as_percent_of_the_mean_size": 2.8, "mean_absolute_difference_in_changes_between_members_as_percent_of_their_mean_size": 4.2}, "rev-vdW-DF2 against r²SCAN+rVV10": {"on_each_member's_sign": {"agree": 2, "disagree": 0}, "on_each_pair's_order": {"agree": 1, "disagree": 0}, "mean_difference": -0.165, "mean_absolute_difference_as_percent_of_the_mean_size": 7.1, "mean_absolute_difference_in_changes_between_members_as_percent_of_their_mean_size": 26.8}, "CCSD(T) on a cluster against r²SCAN+rVV10": {"on_each_member's_sign": {"agree": 2, "disagree": 0}, "on_each_pair's_order": {"agree": 1, "disagree": 0}, "mean_difference": 0.19, "mean_absolute_difference_as_percent_of_the_mean_size": 8.1, "mean_absolute_difference_in_changes_between_members_as_percent_of_their_mean_size": 22.5}, "RPBE against r²SCAN+rVV10": {"on_each_member's_sign": {"agree": 2, "disagree": 0}, "on_each_pair's_order": {"agree": 1, "disagree": 0}, "mean_difference": 0.335, "mean_absolute_difference_as_percent_of_the_mean_size": 14.3, "mean_absolute_difference_in_changes_between_members_as_percent_of_their_mean_size": 26.8}, "ωB97M-V on a cluster against r²SCAN+rVV10": {"on_each_member's_sign": {"agree": 2, "disagree": 0}, "on_each_pair's_order": {"agree": 1, "disagree": 0}, "mean_difference": 0.205, "mean_absolute_difference_as_percent_of_the_mean_size": 8.8, "mean_absolute_difference_in_changes_between_members_as_percent_of_their_mean_size": 15.5}}}, {"quantity": "the largest rise on the whole way from the reactants to the products, any desorption included, in eV", "methods_and_checks": ["Plane-wave PAW DFT on slabs in VASP 6.6.1, with no zero-point terms. A learned potential proposed the structures, r²SCAN+rVV10 converged them, and any other method is a single point on those. This sort of step hasn't been checked against measurements. Where 17 of our saddles' energies from the gas were set against experiments, mostly for small molecules on silicon and metals, r²SCAN+rVV10 was off by 0.38 eV on average (70% of their mean size), and too low in 16. On the same structures the error was 0.30 eV (55%) in rev-vdW-DF2, 0.28 eV (51%) in RPBE. These checks, and any counts of repeated searches, are from calculations in our DFT code, another code. On our DFT code's structures for 81 cases, VASP's barriers and energies differed from that code's by a mean 0.016 eV in r²SCAN+rVV10 (1.4% of their mean size), by 0.009 eV or less in HSE06-D3(BJ) and RPBE (under 1%), and by 0.031 eV in rev-vdW-DF2 (3%). In the 38 quickest of 64 cases that were repeated whole, r²SCAN+rVV10's values differed by a median 0.013 eV (1%). But three of those searches ended with another path or site, and had values up to fourfold, or 1.5 eV, apart. RPBE has no dispersion term, so can put a state that dispersion binds, as it does a large adsorbed molecule, far too high. The methods' agreement is therefore also counted without it. A value “on a cluster” is a hybrid's on the slab, corrected to the named method on a cluster that is cut from it, and so isn't independent of that hybrid's."], "members": [{"member": "Si", "r²SCAN+rVV10": 2.69, "CCSD(T) on a cluster": 2.96, "HSE06-D3(BJ)": 2.64, "rev-vdW-DF2": 2.43, "RPBE": 3.27, "ωB97M-V on a cluster": 2.95}, {"member": "Zr", "r²SCAN+rVV10": 1.98, "CCSD(T) on a cluster": 2.09, "HSE06-D3(BJ)": 1.9, "rev-vdW-DF2": 1.91, "RPBE": 2.52, "ωB97M-V on a cluster": 2.13}], "agreement": {"margin": 0.03, "all methods but CCSD(T) on a cluster and RPBE and ωB97M-V on a cluster": {"on_each_member's_sign": {"agree": 2, "disagree": 0}, "on_each_pair's_order": {"agree": 1, "disagree": 0}}, "all methods": {"on_each_member's_sign": {"agree": 2, "disagree": 0}, "on_each_pair's_order": {"agree": 1, "disagree": 0}}, "HSE06-D3(BJ) against r²SCAN+rVV10": {"on_each_member's_sign": {"agree": 2, "disagree": 0}, "on_each_pair's_order": {"agree": 1, "disagree": 0}, "mean_difference": -0.065, "mean_absolute_difference_as_percent_of_the_mean_size": 2.8, "mean_absolute_difference_in_changes_between_members_as_percent_of_their_mean_size": 4.2}, "rev-vdW-DF2 against r²SCAN+rVV10": {"on_each_member's_sign": {"agree": 2, "disagree": 0}, "on_each_pair's_order": {"agree": 1, "disagree": 0}, "mean_difference": -0.165, "mean_absolute_difference_as_percent_of_the_mean_size": 7.1, "mean_absolute_difference_in_changes_between_members_as_percent_of_their_mean_size": 26.8}, "CCSD(T) on a cluster against r²SCAN+rVV10": {"on_each_member's_sign": {"agree": 2, "disagree": 0}, "on_each_pair's_order": {"agree": 1, "disagree": 0}, "mean_difference": 0.19, "mean_absolute_difference_as_percent_of_the_mean_size": 8.1, "mean_absolute_difference_in_changes_between_members_as_percent_of_their_mean_size": 22.5}, "RPBE against r²SCAN+rVV10": {"on_each_member's_sign": {"agree": 2, "disagree": 0}, "on_each_pair's_order": {"agree": 1, "disagree": 0}, "mean_difference": 0.56, "mean_absolute_difference_as_percent_of_the_mean_size": 24.0, "mean_absolute_difference_in_changes_between_members_as_percent_of_their_mean_size": 5.6}, "ωB97M-V on a cluster against r²SCAN+rVV10": {"on_each_member's_sign": {"agree": 2, "disagree": 0}, "on_each_pair's_order": {"agree": 1, "disagree": 0}, "mean_difference": 0.205, "mean_absolute_difference_as_percent_of_the_mean_size": 8.8, "mean_absolute_difference_in_changes_between_members_as_percent_of_their_mean_size": 15.5}}}, {"quantity": "the saddle's energy from the gas, in eV", "methods_and_checks": ["Plane-wave PAW DFT on slabs in VASP 6.6.1, with no zero-point terms. A learned potential proposed the structures, r²SCAN+rVV10 converged them, and any other method is a single point on those. This sort of step hasn't been checked against measurements. Where 17 of our saddles' energies from the gas were set against experiments, mostly for small molecules on silicon and metals, r²SCAN+rVV10 was off by 0.38 eV on average (70% of their mean size), and too low in 16. On the same structures the error was 0.30 eV (55%) in rev-vdW-DF2, 0.28 eV (51%) in RPBE. These checks, and any counts of repeated searches, are from calculations in our DFT code, another code. On our DFT code's structures for 81 cases, VASP's barriers and energies differed from that code's by a mean 0.016 eV in r²SCAN+rVV10 (1.4% of their mean size), by 0.009 eV or less in HSE06-D3(BJ) and RPBE (under 1%), and by 0.031 eV in rev-vdW-DF2 (3%). In the 38 quickest of 64 cases that were repeated whole, r²SCAN+rVV10's values differed by a median 0.013 eV (1%). But three of those searches ended with another path or site, and had values up to fourfold, or 1.5 eV, apart. RPBE has no dispersion term, so can put a state that dispersion binds, as it does a large adsorbed molecule, far too high. The methods' agreement is therefore also counted without it. A value “on a cluster” is a hybrid's on the slab, corrected to the named method on a cluster that is cut from it, and so isn't independent of that hybrid's."], "members": [{"member": "Si", "r²SCAN+rVV10": 2.42, "CCSD(T) on a cluster": 2.61, "HSE06-D3(BJ)": 2.23, "rev-vdW-DF2": 2.12, "RPBE": 3.27, "ωB97M-V on a cluster": 2.58}, {"member": "Zr", "r²SCAN+rVV10": 1.6, "CCSD(T) on a cluster": 1.57, "HSE06-D3(BJ)": 1.31, "rev-vdW-DF2": 1.51, "RPBE": 2.52, "ωB97M-V on a cluster": 1.6}], "agreement": {"margin": 0.03, "all methods but CCSD(T) on a cluster and RPBE and ωB97M-V on a cluster": {"on_each_member's_sign": {"agree": 2, "disagree": 0}, "on_each_pair's_order": {"agree": 1, "disagree": 0}}, "all methods": {"on_each_member's_sign": {"agree": 2, "disagree": 0}, "on_each_pair's_order": {"agree": 1, "disagree": 0}}, "HSE06-D3(BJ) against r²SCAN+rVV10": {"on_each_member's_sign": {"agree": 2, "disagree": 0}, "on_each_pair's_order": {"agree": 1, "disagree": 0}, "mean_difference": -0.24, "mean_absolute_difference_as_percent_of_the_mean_size": 11.9, "mean_absolute_difference_in_changes_between_members_as_percent_of_their_mean_size": 12.2}, "rev-vdW-DF2 against r²SCAN+rVV10": {"on_each_member's_sign": {"agree": 2, "disagree": 0}, "on_each_pair's_order": {"agree": 1, "disagree": 0}, "mean_difference": -0.195, "mean_absolute_difference_as_percent_of_the_mean_size": 9.7, "mean_absolute_difference_in_changes_between_members_as_percent_of_their_mean_size": 25.6}, "CCSD(T) on a cluster against r²SCAN+rVV10": {"on_each_member's_sign": {"agree": 2, "disagree": 0}, "on_each_pair's_order": {"agree": 1, "disagree": 0}, "mean_difference": 0.08, "mean_absolute_difference_as_percent_of_the_mean_size": 5.5, "mean_absolute_difference_in_changes_between_members_as_percent_of_their_mean_size": 26.8}, "RPBE against r²SCAN+rVV10": {"on_each_member's_sign": {"agree": 2, "disagree": 0}, "on_each_pair's_order": {"agree": 1, "disagree": 0}, "mean_difference": 0.885, "mean_absolute_difference_as_percent_of_the_mean_size": 44.0, "mean_absolute_difference_in_changes_between_members_as_percent_of_their_mean_size": 8.5}, "ωB97M-V on a cluster against r²SCAN+rVV10": {"on_each_member's_sign": {"agree": 2, "disagree": 0}, "on_each_pair's_order": {"agree": 1, "disagree": 0}, "mean_difference": 0.08, "mean_absolute_difference_as_percent_of_the_mean_size": 4.0, "mean_absolute_difference_in_changes_between_members_as_percent_of_their_mean_size": 19.5}}}, {"quantity": "the adsorption energy, in eV", "methods_and_checks": ["Plane-wave PAW DFT on slabs in VASP 6.6.1, with no zero-point terms. A learned potential proposed the structures, r²SCAN+rVV10 converged them, and any other method is a single point on those. This sort of step hasn't been checked against measurements. Where 17 of our saddles' energies from the gas were set against experiments, mostly for small molecules on silicon and metals, r²SCAN+rVV10 was off by 0.38 eV on average (70% of their mean size), and too low in 16. On the same structures the error was 0.30 eV (55%) in rev-vdW-DF2, 0.28 eV (51%) in RPBE. These checks, and any counts of repeated searches, are from calculations in our DFT code, another code. On our DFT code's structures for 81 cases, VASP's barriers and energies differed from that code's by a mean 0.016 eV in r²SCAN+rVV10 (1.4% of their mean size), by 0.009 eV or less in HSE06-D3(BJ) and RPBE (under 1%), and by 0.031 eV in rev-vdW-DF2 (3%). In the 38 quickest of 64 cases that were repeated whole, r²SCAN+rVV10's values differed by a median 0.013 eV (1%). But three of those searches ended with another path or site, and had values up to fourfold, or 1.5 eV, apart. RPBE has no dispersion term, so can put a state that dispersion binds, as it does a large adsorbed molecule, far too high. The methods' agreement is therefore also counted without it. A value “on a cluster” is a hybrid's on the slab, corrected to the named method on a cluster that is cut from it, and so isn't independent of that hybrid's."], "members": [{"member": "Si", "r²SCAN+rVV10": -0.27, "CCSD(T) on a cluster": -0.36, "HSE06-D3(BJ)": -0.41, "rev-vdW-DF2": -0.31, "RPBE": 0.14, "ωB97M-V on a cluster": -0.38}, {"member": "Zr", "r²SCAN+rVV10": -0.38, "CCSD(T) on a cluster": -0.52, "HSE06-D3(BJ)": -0.59, "rev-vdW-DF2": -0.4, "RPBE": 0.3, "ωB97M-V on a cluster": -0.54}], "agreement": {"margin": 0.03, "all methods but CCSD(T) on a cluster and RPBE and ωB97M-V on a cluster": {"on_each_member's_sign": {"agree": 2, "disagree": 0}, "on_each_pair's_order": {"agree": 1, "disagree": 0}}, "all methods": {"on_each_member's_sign": {"agree": 0, "disagree": 2}, "on_each_pair's_order": {"agree": 0, "disagree": 1}}, "HSE06-D3(BJ) against r²SCAN+rVV10": {"on_each_member's_sign": {"agree": 2, "disagree": 0}, "on_each_pair's_order": {"agree": 1, "disagree": 0}, "mean_difference": -0.175, "mean_absolute_difference_as_percent_of_the_mean_size": 53.8, "mean_absolute_difference_in_changes_between_members_as_percent_of_their_mean_size": 63.6}, "rev-vdW-DF2 against r²SCAN+rVV10": {"on_each_member's_sign": {"agree": 2, "disagree": 0}, "on_each_pair's_order": {"agree": 1, "disagree": 0}, "mean_difference": -0.03, "mean_absolute_difference_as_percent_of_the_mean_size": 9.2, "mean_absolute_difference_in_changes_between_members_as_percent_of_their_mean_size": 18.2}, "CCSD(T) on a cluster against r²SCAN+rVV10": {"on_each_member's_sign": {"agree": 2, "disagree": 0}, "on_each_pair's_order": {"agree": 1, "disagree": 0}, "mean_difference": -0.115, "mean_absolute_difference_as_percent_of_the_mean_size": 35.4, "mean_absolute_difference_in_changes_between_members_as_percent_of_their_mean_size": 45.5}, "RPBE against r²SCAN+rVV10": {"on_each_member's_sign": {"agree": 0, "disagree": 2}, "on_each_pair's_order": {"agree": 0, "disagree": 1}, "mean_difference": 0.545, "mean_absolute_difference_as_percent_of_the_mean_size": 167.7, "mean_absolute_difference_in_changes_between_members_as_percent_of_their_mean_size": 245.5}, "ωB97M-V on a cluster against r²SCAN+rVV10": {"on_each_member's_sign": {"agree": 2, "disagree": 0}, "on_each_pair's_order": {"agree": 1, "disagree": 0}, "mean_difference": -0.135, "mean_absolute_difference_as_percent_of_the_mean_size": 41.5, "mean_absolute_difference_in_changes_between_members_as_percent_of_their_mean_size": 45.5}}}, {"quantity": "the reaction energy, in eV", "methods_and_checks": ["Plane-wave PAW DFT on slabs in VASP 6.6.1, with no zero-point terms. A learned potential proposed the structures, r²SCAN+rVV10 converged them, and any other method is a single point on those. This sort of step hasn't been checked against measurements. Where 17 of our saddles' energies from the gas were set against experiments, mostly for small molecules on silicon and metals, r²SCAN+rVV10 was off by 0.38 eV on average (70% of their mean size), and too low in 16. On the same structures the error was 0.30 eV (55%) in rev-vdW-DF2, 0.28 eV (51%) in RPBE. These checks, and any counts of repeated searches, are from calculations in our DFT code, another code. On our DFT code's structures for 81 cases, VASP's barriers and energies differed from that code's by a mean 0.016 eV in r²SCAN+rVV10 (1.4% of their mean size), by 0.009 eV or less in HSE06-D3(BJ) and RPBE (under 1%), and by 0.031 eV in rev-vdW-DF2 (3%). In the 38 quickest of 64 cases that were repeated whole, r²SCAN+rVV10's values differed by a median 0.013 eV (1%). But three of those searches ended with another path or site, and had values up to fourfold, or 1.5 eV, apart. RPBE has no dispersion term, so can put a state that dispersion binds, as it does a large adsorbed molecule, far too high. The methods' agreement is therefore also counted without it. A value “on a cluster” is a hybrid's on the slab, corrected to the named method on a cluster that is cut from it, and so isn't independent of that hybrid's."], "members": [{"member": "Si", "r²SCAN+rVV10": 0.5, "HSE06-D3(BJ)": 0.18, "rev-vdW-DF2": 0.34, "RPBE": 0.96}, {"member": "Zr", "r²SCAN+rVV10": 1.45, "CCSD(T) on a cluster": 1.21, "HSE06-D3(BJ)": 1.08, "rev-vdW-DF2": 1.34, "RPBE": 1.88, "ωB97M-V on a cluster": 1.27}], "agreement": {"margin": 0.03, "all methods but RPBE and CCSD(T) on a cluster and ωB97M-V on a cluster": {"on_each_member's_sign": {"agree": 2, "disagree": 0}, "on_each_pair's_order": {"agree": 1, "disagree": 0}}, "all methods": {"on_each_member's_sign": {"agree": 2, "disagree": 0}, "on_each_pair's_order": {"agree": 1, "disagree": 0}}, "HSE06-D3(BJ) against r²SCAN+rVV10": {"on_each_member's_sign": {"agree": 2, "disagree": 0}, "on_each_pair's_order": {"agree": 1, "disagree": 0}, "mean_difference": -0.345, "mean_absolute_difference_as_percent_of_the_mean_size": 35.4, "mean_absolute_difference_in_changes_between_members_as_percent_of_their_mean_size": 5.3}, "rev-vdW-DF2 against r²SCAN+rVV10": {"on_each_member's_sign": {"agree": 2, "disagree": 0}, "on_each_pair's_order": {"agree": 1, "disagree": 0}, "mean_difference": -0.135, "mean_absolute_difference_as_percent_of_the_mean_size": 13.8, "mean_absolute_difference_in_changes_between_members_as_percent_of_their_mean_size": 5.3}, "RPBE against r²SCAN+rVV10": {"on_each_member's_sign": {"agree": 2, "disagree": 0}, "on_each_pair's_order": {"agree": 1, "disagree": 0}, "mean_difference": 0.445, "mean_absolute_difference_as_percent_of_the_mean_size": 45.6, "mean_absolute_difference_in_changes_between_members_as_percent_of_their_mean_size": 3.2}}}]}